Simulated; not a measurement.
{"material": "amorphous Tm₀.₇Al₀.₃O₁.₂₉N₀.₁₄ on GaN", "family": "amorphous insulators on GaN and silicon carbide", "design": {"channel": "GaN", "host": "Tm", "guest": "Al", "share": 0.3, "nitrogen": 0.1}, "what": "one cell of amorphous Tm₀.₇Al₀.₃O₁.₂₉N₀.₁₄", "formula": "Al13Tm31N6O57", "method": "Quenched from the melt with the learned potential PET-MAD, which also gave the vibrations, and relaxed with its cell in r²SCAN (our DFT code). The gap with vibrations is from one snapshot, so its difference from the gap at rest is noisy. A gap is at Γ. It passes over one filled level for every 20 anions, and up to as many empty ones that are spread over fewer than ten atoms. The optical permittivity is from r²SCAN in VASP.", "check_against_measurements": {"summary": "Barriers for holes were compared with 18 photoemission values from three groups, mostly of simple oxides on GaN. A change of insulator within one group's values was 0.63 eV off, against 1.03 eV for predicting no change, but among the metal oxides alone it was hardly better than predicting no change. Barriers for electrons failed the same check (1.6 eV off, no better than no change), and oxynitrides, the interface's own dipole and the other properties are unchecked.", "properties": {"barrier for holes": {"bar": "missed, with an error in a change of 0.63 eV, where 0.5 was allowed and predicting no change gives 1.03", "least_change_taken_as_resolved": "0.65 eV"}}, "failed": {"barrier for electrons": "an error in a change of 1.63 eV, against a bar of 0.50 and 1.60 for predicting no change"}}, "known_limit": "Against 12 measured cases on GaN and SiC, ten of this method's conduction edges were within about 0.8 eV, as often high as low. MgO's was about 3 eV too low, and that of an oxide of Al and Ti 1.5 eV too high. So a change in the barrier for electrons between insulators was no better than predicting none. Where our DFT code holds a lanthanide's 4f shell in the core, it uses pslibrary's PAW files with an added f projector. That projector was set by agreement with VASP, so a repeat in VASP isn't wholly independent.", "caveats": ["The learned potential treated Tm as Lu. DFT has Tm with its 4f shell in the core, so the edges leave out any 4f levels.", "By our own rule, a cell is partly crystallised if its cations' strongest Bragg peak is over half a perfect crystal's. Glassy ones have 0.15 to 0.4 of it, and some lie between.", "The hybrid's gaps of these glasses can miss those of real films by about 2 eV either way. Silica's is 9.9 eV against a measured 8.9 (Afanas'ev and Stesmans, 2000), and MgO's barriers on GaN are 2.3 eV for holes and 0.1 for electrons, against a measured 1.2 and 2.8 (Supardan and colleagues, 2019)."], "quench_ps": 14.4, "partly_crystallised": false, "density_g_cm3": 7.807, "optical_permittivity_zz": 3.731, "gap_ev": {"r2scan": 3.624, "hse06": 4.539, "dielectric_dependent_pbe0": 5.426, "dielectric_dependent_pbe0_with_vibrations": 5.204}, "cations": {"Al": {"anions_around": 4.462, "median_bond_angstrom": 1.826}, "Tm": {"anions_around": 6.613, "median_bond_angstrom": 2.277}}, "largest_force_left_ev_angstrom": 0.016, "structure_from_learned_potential": {"lattice_angstrom": [[11.33, 0.0, 0.0], [0.0, 11.33, 0.0], [0.0, 0.0, 11.33]], "sites_fractional": [["Al", 0.2107, 0.014, 0.0561], ["O", 0.2055, 0.4508, 0.5571], ["O", 0.0148, 0.2576, 0.1148], ["Al", 0.6496, 0.294, 0.933], ["Tm", 0.5383, 0.0293, 0.8057], ["O", 0.13, 0.9834, 0.1877], ["O", 0.9217, 0.8762, 0.5655], ["Tm", 0.929, 0.6903, 0.9898], ["O", 0.3146, 0.9058, 0.0299], ["O", 0.5214, 0.3411, 0.0077], ["O", 0.6683, 0.5444, 0.2037], ["O", 0.766, 0.6479, 0.8985], ["O", 0.2655, 0.6878, 0.1117], ["O", 0.3196, 0.7939, 0.321], ["Tm", 0.1329, 0.168, 0.2483], ["Al", 0.4019, 0.7197, 0.2111], ["Tm", 0.0798, 0.3864, 0.9991], ["O", 0.6812, 0.8318, 0.6638], ["Al", 0.2609, 0.5433, 0.1869], ["Tm", 0.3444, 0.7516, 0.9308], ["O", 0.0253, 0.5522, 0.8447], ["Al", 0.6416, 0.2095, 0.2678], ["Tm", 0.8891, 0.9384, 0.2201], ["Tm", 0.1238, 0.4134, 0.7328], ["O", 0.6493, 0.1447, 0.9174], ["O", 0.4448, 0.0169, 0.3077], ["O", 0.9555, 0.7776, 0.3224], ["Tm", 0.8617, 0.237, 0.4152], ["N", 0.9563, 0.8004, 0.811], ["O", 0.5503, 0.9165, 0.4743], ["O", 0.2397, 0.4223, 0.0929], ["O", 0.9431, 0.5118, 0.0554], ["Tm", 0.2472, 0.2692, 0.5057], ["Al", 0.6644, 0.4622, 0.6762], ["O", 0.8768, 0.0337, 0.7904], ["Tm", 0.1103, 0.6873, 0.7414], ["O", 0.4107, 0.3111, 0.5928], ["N", 0.8518, 0.0567, 0.0659], ["O", 0.4538, 0.8502, 0.7977], ["Tm", 0.845, 0.4596, 0.869], ["Al", 0.602, 0.9859, 0.3328], ["O", 0.3922, 0.1283, 0.8763], ["Al", 0.8637, 0.2128, 0.1068], ["Tm", 0.9692, 0.9683, 0.9454], ["Tm", 0.0646, 0.475, 0.4237], ["Tm", 0.3483, 0.2686, 0.9941], ["O", 0.8791, 0.5052, 0.3547], ["Tm", 0.722, 0.9817, 0.5532], ["N", 0.6837, 0.4024, 0.5246], ["O", 0.7945, 0.7614, 0.1271], ["Tm", 0.456, 0.9924, 0.1269], ["Tm", 0.823, 0.4475, 0.1876], ["Al", 0.693, 0.0514, 0.035], ["O", 0.7412, 0.9016, 0.3384], ["Tm", 0.0542, 0.015, 0.4856], ["O", 0.083, 0.6544, 0.5527], ["O", 0.6725, 0.1231, 0.4068], ["O", 0.2898, 0.1375, 0.116], ["O", 0.5385, 0.3066, 0.3339], ["O", 0.6208, 0.6652, 0.4184], ["O", 0.6092, 0.9341, 0.9713], ["O", 0.1317, 0.8484, 0.4398], ["O", 0.4134, 0.5762, 0.497], ["O", 0.2561, 0.5636, 0.7673], ["N", 0.7892, 0.2705, 0.2402], ["O", 0.3516, 0.7925, 0.5731], ["O", 0.5165, 0.8103, 0.1628], ["O", 0.2239, 0.8192, 0.7956], ["O", 0.6169, 0.1036, 0.6505], ["Tm", 0.1354, 0.7962, 0.2313], ["O", 0.1349, 0.3199, 0.3588], ["Tm", 0.3461, 0.95, 0.4466], ["Tm", 0.6421, 0.7587, 0.0155], ["Tm", 0.2574, 0.6729, 0.4592], ["O", 0.7848, 0.3286, 0.0108], ["O", 0.6735, 0.3771, 0.8057], ["Tm", 0.7684, 0.7039, 0.3172], ["Tm", 0.2277, 0.1179, 0.7748], ["O", 0.9691, 0.0933, 0.3304], ["O", 0.1618, 0.592, 0.3022], ["O", 0.811, 0.521, 0.6864], ["O", 0.2136, 0.3121, 0.8696], ["O", 0.1306, 0.0563, 0.9312], ["O", 0.972, 0.3256, 0.83], ["O", 0.9397, 0.3768, 0.5367], ["Al", 0.9569, 0.9252, 0.7097], ["Tm", 0.5432, 0.4992, 0.3781], ["O", 0.8523, 0.6606, 0.5135], ["O", 0.1344, 0.237, 0.6511], ["Tm", 0.5735, 0.2435, 0.5264], ["N", 0.4143, 0.5582, 0.2368], ["Tm", 0.5418, 0.7393, 0.567], ["O", 0.5587, 0.5741, 0.6863], ["Tm", 0.8057, 0.7103, 0.7143], ["Al", 0.9826, 0.756, 0.4787], ["Tm", 0.9502, 0.184, 0.7048], ["Al", 0.3345, 0.8735, 0.7034], ["N", 0.6197, 0.0781, 0.1766], ["O", 0.3324, 0.0178, 0.6481], ["O", 0.0143, 0.8313, 0.0763], ["O", 0.2159, 0.0975, 0.4219], ["Al", 0.8275, 0.4951, 0.5179], ["O", 0.4949, 0.6443, 0.9811], ["O", 0.0756, 0.0217, 0.6793], ["Tm", 0.5243, 0.5058, 0.0936], ["Tm", 0.3886, 0.4904, 0.6556], ["O", 0.8796, 0.111, 0.5506]]}, "structure_after_r2scan": {"lattice_angstrom": [[11.518, 0.299, 0.62], [0.299, 11.053, -0.05], [0.62, -0.05, 11.041]], "sites_fractional": [["Al", 0.2953, 0.0505, 0.9879], ["O", 0.2077, 0.4576, 0.5133], ["O", 0.0208, 0.265, 0.0976], ["Al", 0.6717, 0.2713, 0.9321], ["Tm", 0.5562, 0.9806, 0.824], ["O", 0.1923, 0.9784, 0.1076], ["O", 0.923, 0.8888, 0.5953], ["Tm", 0.9278, 0.7069, 0.0024], ["O", 0.4085, 0.9281, 0.9925], ["O", 0.5463, 0.3627, 0.9736], ["O", 0.6668, 0.5537, 0.2074], ["O", 0.7678, 0.647, 0.9276], ["O", 0.272, 0.7061, 0.1113], ["O", 0.3098, 0.7938, 0.3209], ["Tm", 0.1356, 0.1482, 0.2062], ["Al", 0.4072, 0.7199, 0.2028], ["Tm", 0.1053, 0.3812, 0.9706], ["O", 0.6705, 0.8399, 0.6786], ["Al", 0.2638, 0.5526, 0.1743], ["Tm", 0.3614, 0.7581, 0.9415], ["O", 0.9617, 0.5887, 0.7702], ["Al", 0.6644, 0.1952, 0.2758], ["Tm", 0.8693, 0.9421, 0.2203], ["Tm", 0.0703, 0.4483, 0.6738], ["O", 0.6236, 0.1268, 0.9569], ["O", 0.452, 0.0489, 0.3333], ["O", 0.9582, 0.7748, 0.3358], ["Tm", 0.8625, 0.2914, 0.4252], ["N", 0.9565, 0.8242, 0.8398], ["O", 0.5158, 0.8822, 0.4724], ["O", 0.2608, 0.4354, 0.0646], ["O", 0.9549, 0.5112, 0.0286], ["Tm", 0.2251, 0.2722, 0.4538], ["Al", 0.6508, 0.4063, 0.693], ["O", 0.8066, 0.0494, 0.7553], ["Tm", 0.1128, 0.7199, 0.7263], ["O", 0.3555, 0.2649, 0.5776], ["N", 0.8799, 0.0522, 0.0363], ["O", 0.4454, 0.8257, 0.7638], ["Tm", 0.8415, 0.4705, 0.8672], ["Al", 0.5973, 0.9758, 0.3571], ["O", 0.3869, 0.1091, 0.8495], ["Al", 0.8812, 0.2057, 0.0943], ["Tm", 0.0573, 0.9637, 0.956], ["Tm", 0.0359, 0.5074, 0.4064], ["Tm", 0.3873, 0.2861, 0.9345], ["O", 0.8592, 0.5028, 0.3528], ["Tm", 0.7429, 0.9972, 0.5716], ["N", 0.6826, 0.3784, 0.5264], ["O", 0.8011, 0.7638, 0.1568], ["Tm", 0.481, 0.0223, 0.1464], ["Tm", 0.8275, 0.4442, 0.1746], ["Al", 0.7246, 0.0252, 0.026], ["O", 0.7395, 0.8987, 0.3849], ["Tm", 0.0514, 0.0426, 0.4829], ["O", 0.0844, 0.6525, 0.5437], ["O", 0.6478, 0.1206, 0.4246], ["O", 0.3388, 0.1637, 0.0915], ["O", 0.5623, 0.3254, 0.2764], ["O", 0.6614, 0.625, 0.4759], ["O", 0.665, 0.8977, 0.9622], ["O", 0.1195, 0.8659, 0.4484], ["O", 0.4343, 0.5643, 0.5374], ["O", 0.2017, 0.5592, 0.7605], ["N", 0.8095, 0.257, 0.2455], ["O", 0.2977, 0.7706, 0.5943], ["O", 0.5164, 0.8288, 0.1994], ["O", 0.2154, 0.8417, 0.8391], ["O", 0.5939, 0.0888, 0.6697], ["Tm", 0.1357, 0.8238, 0.2397], ["O", 0.0673, 0.3159, 0.3542], ["Tm", 0.3313, 0.9419, 0.4415], ["Tm", 0.6475, 0.7397, 0.0678], ["Tm", 0.2757, 0.6394, 0.4481], ["O", 0.7879, 0.3223, 0.0131], ["O", 0.7399, 0.3182, 0.7882], ["Tm", 0.7855, 0.7079, 0.3473], ["Tm", 0.2175, 0.1566, 0.7404], ["O", 0.0059, 0.0354, 0.2964], ["O", 0.1504, 0.5996, 0.2861], ["O", 0.722, 0.5456, 0.7055], ["O", 0.2506, 0.334, 0.8201], ["O", 0.1677, 0.1173, 0.9288], ["O", 0.9934, 0.3425, 0.8236], ["O", 0.9184, 0.4245, 0.568], ["Al", 0.929, 0.9507, 0.7456], ["Tm", 0.5656, 0.4887, 0.4001], ["O", 0.863, 0.6699, 0.5336], ["O", 0.1028, 0.2372, 0.6035], ["Tm", 0.5389, 0.2233, 0.5646], ["N", 0.3942, 0.5592, 0.2667], ["Tm", 0.5356, 0.7435, 0.5911], ["O", 0.5048, 0.37, 0.7293], ["Tm", 0.809, 0.7227, 0.7378], ["Al", 0.9905, 0.773, 0.49], ["Tm", 0.9128, 0.2052, 0.7141], ["Al", 0.3128, 0.8761, 0.709], ["N", 0.6634, 0.0424, 0.1933], ["O", 0.2924, 0.0083, 0.6303], ["O", 0.0174, 0.8336, 0.0976], ["O", 0.2106, 0.0949, 0.3777], ["Al", 0.7845, 0.5281, 0.5402], ["O", 0.4889, 0.6489, 0.0398], ["O", 0.0406, 0.0533, 0.7418], ["Tm", 0.526, 0.4677, 0.1348], ["Tm", 0.3432, 0.4425, 0.6678], ["O", 0.8817, 0.1385, 0.5352]]}, "run_times": ["r²SCAN and HSE06 on the channel's crystal in our DFT code (4 atoms): 11 s on 16 vCPUs (Intel Xeon).", "melt, quench and vibrations of the glass with PET-MAD, 6 runs (107 atoms): 1,697 to 2,006 s each on 4 vCPUs (AMD EPYC).", "r²SCAN relaxation of the glass in our DFT code, 6 runs (107 atoms): 151 to 962 s each on 16 vCPUs (AMD EPYC, Intel Xeon).", "levels of the glass in our DFT code, once with HSE06 and twice with dielectric-dependent PBE0, 6 runs (107 atoms): 214 to 385 s each on 16 vCPUs (AMD EPYC).", "melt and quench of the insulator on the channel with PET-MAD, 10 runs (288 atoms): 825 to 2,840 s each on 16 vCPUs (AMD EPYC, Intel Xeon).", "r²SCAN relaxation of the stack in our DFT code, 10 runs (378 atoms): 427 to 749 s each on 16 vCPUs (AMD EPYC, Intel Xeon)."]}